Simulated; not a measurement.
{"formula": "PbO", "space_group": "Pbcm", "property": "point defect", "of": {"defect": "Co on Pb's site"}, "method": {"name": "r²SCAN+rVV10 supercell at one k-point, searched from several starting structures in PBEsol, relaxed in VASP, given its energies by single points in our DFT code, corrected for its size, and set against HSE06's band edges", "program": "VASP 6.6.1 for the supercells' structures, with our DFT code for their energies, our DFT code for the band edges and the permittivity, and pydefect 0.10.1 for the correction", "known_error": "Twenty-nine levels of Ti to Cu, nearly all in tetrahedral semiconductors, were 0.2 eV from measured ones on average, but both in gaps of over 3.5 eV were 0.8 too high; formation energies were 0.5 eV off for Schottky and Frenkel pairs, nearly all in halides, and a like calculation of neutral oxygen vacancies was 0.8 eV off. All those tests but the oxygen vacancies' had VASP's energies for the supercells, and not our DFT code's. The cells weren't relaxed again in our DFT code, which would usually change the energies only slightly. A capture's relaxation and emission peak are more sensitive to that."}, "notes": ["Charges from +3 to −3 were calculated, in a supercell of 64 atoms whose images lie 11.1 Å apart. There, at one mean-value k-point, away from Γ, VASP relaxed 37 defect structures with PBEsol, and then, with r²SCAN+rVV10, the best at each charge that the defect held. A relaxation stops, often at its first step in the second functional, once it is predicted to gain under 4 meV more in the first or 8 meV in the second, and that gain is counted. One that runs out of steps may have up to 50 meV left. The size correction (after Kumagai and Oba) uses a static permittivity of 9 to over 200 by axis.", "Where Co has a partly filled d or f shell, its levels are less sure, since r²SCAN misplaces such a shell.", "The remaining notes are on the crystal's structure and ground state.", "The gap in r²SCAN+rVV10 is typically 20 to 30% too narrow, by our tests.", "With spin–orbit coupling a gap in r²SCAN+rVV10 is usually too narrow, so it needn't be nearer the real one than the gap without."], "caution": "Some of these results are doubtful; see the notes after them.", "values": {"host_band_gap_eV": 2.96, "stable_charges": [2, 1, 0, -1], "transition_levels": [{"charges": "+2/+1", "above_valence_band_eV": 0.78, "below_conduction_band_eV": 2.17}, {"charges": "+1/0", "above_valence_band_eV": 1.71, "below_conduction_band_eV": 1.24}, {"charges": "0/-1", "above_valence_band_eV": 2.88, "below_conduction_band_eV": 0.08}], "formation_energy_with_fermi_level_at_valence_band_top_eV": {"+3": -0.61, "+2": -1.25, "+1": -0.47, "0": 1.24, "-1": 4.12, "-2": 7.46}, "formation_energy_with_fermi_level_in_mid_gap_eV": 1.01, "growth_for_these_energies": {"favours_the_defect": "most", "chemical_potentials_from_elements_at_0_K_eV": {"Co": 0.0, "Pb": -0.07}, "in_equilibrium_with": ["elemental Co", "solid Co₃O₄ from the Materials Project"]}, "unpaired_electrons": {"+2": 3, "+1": 2, "0": 3, "-1": 2}, "capture_of_a_carrier": {"charge_before": 0, "captures": "hole", "zero_phonon_line_eV": 1.71, "relaxation_energy_eV": null, "mean_phonon_energy_meV": null, "huang_rhys_factor": null, "classical_barrier_to_nonradiative_capture_eV": null, "emission_peak_if_radiative_eV": null, "emission_width_at_300_K_eV": null}}, "structure": {"cell": {"a": 5.93, "b": 5.509, "c": 4.706}, "sites": [["Pb", "4d", 0.2298, 0.0109, 0.25], ["O", "4d", 0.1329, 0.407, 0.25]], "relaxed_in": "r²SCAN+rVV10", "starting_structure": "a measured one from the Crystallography Open Database"}, "ground_state": {"method": "r²SCAN+rVV10", "program": "our DFT code", "energy_above_hull_meV_per_atom": 0, "magnetic_order": "none"}, "notes_on_the_results": {"notes": ["Aligned by the mean electrostatic potential, HSE06's valence-band top lies 0.39 eV below r²SCAN+rVV10's, and its conduction-band bottom 0.15 eV above r²SCAN+rVV10's, whose gap is 2.42 eV with the supercell's settings. These values leave out spin–orbit coupling, which narrows the ground state's gap by 0.12 eV. Unless it is said below, a deep level stays put while those edges move, so its depth changes by that edge's shift.", "The formation energies and levels are from single points in our DFT code with r²SCAN+rVV10, at the same k-point, on the structures that VASP relaxed: the perfect cell's and the defect's at charges of +3, +2, +1, 0, −1, −2 and −3. The elements' energies are our DFT code's too, as the chemical potentials are. The structures, the spins, the orbitals that decide which states count and the relaxation that follows a capture are VASP's. So are r²SCAN's own gap and band edges above, and the energy by which the perfect crystal traps a carrier, which therefore compares only roughly with the energies here.", "At a charge of +1, with two unpaired electrons and 89% of the atoms' spin on one Co, it has 4 O at 1.83 Å, where Pb had 4 O at 2.23 to 2.46 Å, and lies 1.0 Å off the site. At a charge of 0, with three unpaired electrons and 89% of the atoms' spin on one Co, it has 4 O at 1.96 to 2.00 Å, where Pb had 4 O at 2.23 to 2.46 Å, and lies 0.8 Å off the site. At a charge of +2, with three unpaired electrons and 73% of the atoms' spin on one Co, it has 4 O at 1.77 to 1.80 Å, where Pb had 4 O at 2.23 to 2.46 Å, and lies 1.1 Å off the site. At a charge of −1, with two unpaired electrons and 92% of the atoms' spin on one Co, it has 4 O at 1.87 to 2.23 Å, where Pb had 4 O at 2.23 to 2.46 Å, and lies 1.2 Å off the site.", "At a charge of 0 the defect can capture a hole from the valence-band top, which frees 1.71 eV. The energy that the atoms then give to phonons is uncertain, since before they move the captured carrier may lie partly in a band, so it isn't given, and nor is what follows from it. Any error in HSE06's gap passes into these energies. Transitions within Co's own d or f shells weren't calculated. The hole is taken from its band's edge, though by this method it first traps itself in this crystal, by perhaps 0.28 eV, which would lower the zero-phonon line by as much.", "With the Fermi level at the valence-band top, the formation energy is 11.08 eV at a charge of −3. By these runs that charge is never stable, and in a larger cell the defect may not keep it.", "O₂ is taken as no richer than at 1000 K and 1 bar, and all else is at 0 K. With the Fermi level less than 0.63 eV above the valence-band top its energy is below zero, so it would form until it had pushed the Fermi level back.", "At a charge of −2, where it isn't stable, the last carriers may be the band's own, which only so small a cell holds near the defect. The level (0/−1) lies inside r²SCAN's own conduction band, and would leave the gap if it moved with that edge to HSE06's. The level (0/−1) lies so near the conduction-band bottom that the charge −1 may not be stable. Places off the site weren't searched at a charge of +1, and so small an ion may lie lower at one. Only the nearest neighbours are listed, so longer bonds may be left out. In such a compound of Pb, HSE06's gap may be too wide as well as too narrow, and the levels' depths err with it. The edges' error also passes into the formation energies of charged states, and of those with a shallow or localised carrier."]}, "run_times": {"this_property": ["Our DFT code, r²SCAN single point, 2 runs (8 atoms): 4 s (240 k-points) and 5 s (72 k-points) on 4 vCPUs (AMD EPYC 9R45).", "Our DFT code, r²SCAN single point with band energies, 5 runs (8 atoms): from 4 s (72 k-points, bands at 15 k-points) to 12 s (72 k-points, bands at 49 k-points) on 4 vCPUs, summing to 36 s.", "Our DFT code, HSE06 single point with band energies (8 atoms, 64 k-points, bands at 5 k-points): 53 s on 16 vCPUs (AMD EPYC).", "Our DFT code, r²SCAN DFPT Γ-point phonons, permittivity and Born charges with their ground state (8 atoms, 96 k-points, further k-points of its own for the field's response): 20 s on 16 vCPUs (AMD EPYC).", "Our DFT code, r²SCAN DFPT Γ-point phonons with their ground state (8 atoms, 384 k-points): 33 s on 16 vCPUs (AMD EPYC).", "pydefect, finite-size charge corrections, 42 runs: 2 to 4 s each on 4 vCPUs, summing to 2.4 min.", "Our DFT code, r²SCAN+rVV10 single point, 8 runs (64 atoms, 1 k-point): from 67 s (charged cell) to 3.8 min (spin-polarised, charged cell) on 4 vCPUs (Intel Xeon), summing to 17 min.", "Our DFT code, r²SCAN+rVV10 single point with band energies (8 atoms, 108 k-points, bands at 4 k-points): 7 s on 4 vCPUs (Intel Xeon).", "Its runs, timed or not, include those on the perfect crystal, and any on an element, but not those behind its hull of competing phases."]}}